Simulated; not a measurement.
{"formula": "SrAu2", "space_group": "Imma", "property": "Seebeck coefficient against doping and temperature", "of": {"carriers": "electrons"}, "method": {"name": "Boltzmann equation at a constant relaxation time, on r²SCAN's bands with spin–orbit coupling", "program": "The DFT code and BoltzTraP2 26.3.1", "known_error": "In our tests on six undoped semimetals at 300 K, it had the wrong sign in four, and missed the measured coefficients by 9 to 177 μV/K. In later tests with the DFT code on ScAs and WSi₂, whose bands overlap by over 1 eV, it had the right signs, and missed their small coefficients by up to 7 μV/K. Our only test on a doped crystal whose bands overlap by over 0.1 eV in r²SCAN was Cu₃SbSe₄, which is really a semiconductor, and there it missed measured coefficients by up to 340 μV/K."}, "notes": ["Each mass is that of one parabolic band with as many electrons and the same conductivity or Seebeck coefficient. Those are of the electrons alone, and count the undoped crystal's own among them.", "The values without an axis are for grains of all orientations side by side.", "While one sign of carrier conducts, the coefficient depends on how the relaxation time changes with energy, and not on its length. The second set of values has scattering in proportion to the density of states, which in doped crystals missed measurements by more, nearly always falling short, and sometimes had the wrong sign. Among undoped semimetals it had the measured sign in CoSi, NbP, NbAs, TaAs and ScAs, but on r²SCAN's bands not in Fe₂VAl.", "Doping only moves the Fermi level in the static crystal's bands, which is crude at 10²¹ per cm³. Phonon drag and polarons are left out, and whether the crystal can be so doped or so heated isn't calculated."], "caution": "Some of these results are doubtful; see the notes after them.", "structure": {"cell": {"a": 4.761, "b": 7.549, "c": 8.247}, "sites": [["Sr", "4e", 0, 0.25, 0.0365], ["Au", "8h", 0, 0.0418, 0.6638]], "relaxed_in": "r²SCAN", "starting_structure": "a measured one from the Crystallography Open Database"}, "values": {"seebeck_coefficient_microvolt_per_K": null}, "ground_state": {"method": "r²SCAN", "program": "dft", "energy_above_hull_meV_per_atom": 0, "magnetic_order": "none"}, "notes_on_the_results": {"notes": ["The interpolation misses further points by about 18 meV, which is more than our check allows. So the figures are only a guide, and aren't counted as this crystal's values.", "The undoped crystal's own electrons and holes change the coefficient by 10 μV/K or more up to 10²¹ per cm³ at 300 K, up to 10²¹ at 600 K and up to 10²¹ at 900 K, and the second set's often at heavier doping and lower temperature too. Those values hang on the overlap, and on giving electrons and holes the same relaxation time. r²SCAN can close a real gap.", "The bands have an overlap of 1.79 eV, against an overlap of 1.69 eV without spin–orbit coupling. A narrow gap or an overlap can change much with the method, and these results with it.", "Within 0.3 eV of their bottom, the conduction bands have minima at a point near k = (0.25, 0, 1) (2 valleys) and at a point near k = (0.56, 0.15, 0) (4 valleys, 0.02 eV higher). Here k is in the reciprocal axes of the conventional cell. Valleys with a barrier of under 15 meV between them count as one.", "BoltzTraP2 interpolated the bands from 833 k-points that symmetry leaves distinct, and misses further points in and around the overlap by about 18 meV.", "If the real crystal has a gap, even HSE06 may leave it too narrow or closed, since the structure was relaxed without one, which can move the bonds that set it.", "The undoped values hang on the overlap, and the coefficient above all on the assumption that electrons and holes have the same relaxation time. At 600 and 900 K the two sets disagree even in its sign, so the bands alone don't settle it.", "The highest power factor is sought among the dopings of 10¹⁷ to 10²¹ per cm³ that give the coefficient the carriers' own sign, and leave the Fermi level within 0.5 eV of the overlap. At 900 K it is still rising at one of those limits. At 300, 600 and 900 K its coefficient is under 100 μV/K in size, so the carriers' own conduction of heat would leave a poor thermoelectric."]}, "run_times": {"this_property": ["r²SCAN+SOC single point with band energies, 4 runs (6 atoms, 360 k-points): from 16 s (bands at 54 k-points) to 47 s (bands at 261 k-points) on 16 vCPUs (AMD EPYC), summing to 2.4 min.", "BoltzTraP2, band interpolation and Boltzmann transport (6 atoms, 7 bands, 833 irreducible k-points): 37 s on 4 vCPUs (AMD EPYC).", "BoltzTraP2, band interpolation and search for valleys (6 atoms, 7 bands, 833 irreducible k-points): 34 s on 4 vCPUs (AMD EPYC).", "Together these used 43 vCPU-minutes."]}}